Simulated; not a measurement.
{"formula": "Hf2Co2Pd", "space_group": "P4/mbm", "property": "orbital make-up of the electronic states", "method": {"name": "r²SCAN, with Löwdin's projections of the states", "program": "our DFT code", "known_error": "In our tests on 61 crystals, our DFT code and VASP agreed within 0.05 eV on a centre and 1 point on a share nine times in ten, but another choice of orbitals often changes a share by 10 to 60% of itself, and typically moves a centre by 0.1 eV, or by 0.3 for an early metal's d and 0.7 for a metal's p."}, "notes": ["Our DFT code projects the states on free atoms' orbitals, made orthogonal by Löwdin's method, and our own script averages over energy, so counts and shares are approximate.", "A shell's centre is the mean energy of the middle 80% of its filled states, over all its element's atoms, and its marks are the means around their 10% and 90% points. Its count includes its share of the bonds, so a formally empty shell has one too.", "Energies are from the Fermi level, and states are counted down to −12 eV, or −17 for Hf 5d. A shell may have gaps between its marks, so its centre is a mean and needn't be a level. Weight in a distant band can pull a mark far out, and the centre too.", "Densities of states are of both spins, and are converged to about 5%, except beside narrow peaks and in dips. Those at the Fermi level are averaged over about 0.1 eV, so beside a steep edge they take in its tail.", "The rest of the states lies in shells that aren't named, such as most elements' outer s, or in no orbital, as between the atoms. Most metals' empty p shells aren't projected on, so their neighbours' counts and shares take in part of that weight.", "These states are calculated without spin–orbit coupling, which would split Hf 5d.", "The remaining notes are on the crystal's structure and ground state.", "r²SCAN puts the magnetic metals Cr, Fe and Co too low in energy beside many of their compounds, so one that has been made can seem unstable, most of all where that element is among its competing phases.", "r²SCAN can give a metal moments that are too large, or that the real one lacks, and can choose the wrong order."], "caution": "The crystal's structure or ground state is in some doubt; see the notes after the results.", "values": {"filled_shells": {"Hf 5d": {"electrons_per_atom": 3.1, "centre_eV": -2.54, "lower_mark_eV": -4.6, "upper_mark_eV": -0.5}, "Co 3d": {"electrons_per_atom": 7.9, "centre_eV": -2.13, "lower_mark_eV": -3.8, "upper_mark_eV": -0.9}, "Pd 4d": {"electrons_per_atom": 9.2, "centre_eV": -3.29, "lower_mark_eV": -4.5, "upper_mark_eV": -1.6}}, "states_at_the_fermi_level_per_eV_per_atom": 0.57, "mean_states_per_eV_per_atom_in_ranges_from_the_fermi_level": {"−1.5 to 0 eV": 1.1, "−0.3 to 0 eV": 0.65, "0 to 0.3 eV": 0.56, "0 to 1.5 eV": 0.7}, "shares_at_the_fermi_level_percent": {"Hf 5d": 45, "Co 3d": 28, "Pd 4d": 5, "the rest": 23}, "states_at_the_fermi_level_per_eV_per_atom_of_its_element": {"Hf 5d": 0.64, "Co 3d": 0.39, "Pd 4d": 0.14}}, "structure": {"cell": {"a": 6.956, "c": 3.221}, "sites": [["Hf", "4g", 0.1786, 0.6786, 0], ["Co", "4h", 0.3809, 0.8809, 0.5], ["Pd", "2b", 0, 0, 0.5]], "relaxed_in": "r²SCAN", "starting_structure": "a calculated one from the Alexandria database"}, "ground_state": {"method": "r²SCAN", "program": "our DFT code", "energy_above_hull_meV_per_atom": 125, "magnetic_order": "antiferromagnetic", "kind_of_order_is_decided_in_this_method": false}, "notes_on_the_results": {"notes": ["Within 1.5 eV of the Fermi level the density of states, per eV and atom and averaged over about 0.1 eV, is highest (1.81) at −1.25 eV. Within 1.5 eV of the Fermi level it is lowest (0.53) at +0.10 eV.", "The remaining notes are on the crystal's structure and ground state.", "The magnetic order is undecided, since the lowest states are too close to rank with confidence."]}, "run_times": {"this_property": ["Our DFT code, r²SCAN single point with density of states (10 atoms, 275 k-points, 2,000-point k-mesh for the density of states, spin-polarised): 1.8 min on 16 vCPUs (Intel Xeon)."]}}